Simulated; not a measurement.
{"formula": "Li4NiSbO6", "space_group": "C2", "property": "band gap", "method": {"name": "HSE06, without phonons or spin–orbit coupling, but for the values that name the coupling", "program": "dft", "known_error": "In our tests on 44 magnetic insulators of 3d metals, HSE06 missed the measured gap, mostly an edge of absorption, by 0.7 eV on average, and was usually too wide."}, "notes": ["Those differ slightly, which adds to the error of any difference between the runs, and can by itself fail a check.", "Whether the gap is direct is judged in the zone of the magnetic cell, which is twice as large as the crystal's primitive cell and folds its bands.", "Excitations within a partly filled d shell can absorb light far below this gap.", "That is with the moments along c, and is only an estimate, since a magnet's band edges may be other states in the two methods.", "The remaining notes are on the crystal's structure and ground state.", "r²SCAN+U can choose the wrong magnetic order, or give one to a crystal that really has none."], "structure": {"cell": {"a": 5.148, "b": 8.712, "c": 5.149, "beta": 110.32}, "sites": [["Li", "2a", 0, 0, 0], ["Li", "2a", 0, 0.3274, 0], ["Li", "2a", 0, 0.6956, 0], ["Li", "2b", 0, 0.168, 0.5], ["Ni", "2b", 0, 0.835, 0.5], ["Sb", "2b", 0, 0.4989, 0.5], ["O", "4c", 0.2151, 0.6729, 0.7286], ["O", "4c", 0.2561, 0.8462, 0.2567], ["O", "4c", 0.2564, 0.49, 0.2825]], "relaxed_in": "r²SCAN+U (U = 2.4 eV on Ni)", "starting_structure": "a calculated one from the Open Quantum Materials Database"}, "values": {"band_gap_eV": 2.52, "gap_type": "indirect", "least_direct_gap_eV": 2.57, "band_gap_with_spin_orbit_eV": 2.52, "sizes_of_the_largest_moments_within_atomic_spheres_μB": {"Ni": 0.89}}, "ground_state": {"method": "r²SCAN+U", "program": "dft", "energy_above_hull_meV_per_atom": 0, "band_gap_eV": 1.01, "band_gap_with_spin_orbit_eV": 1.01, "magnetic_order": "antiferromagnetic"}, "notes_on_the_results": {"notes": ["Spin–orbit coupling doesn't change the gap in r²SCAN+U on this structure, and so is taken not to change HSE06's.", "The remaining notes are on the crystal's structure and ground state.", "The search for the ground state also went on from the structure and moments of another calculation of this crystal, which had ended lower than its usual starts, and whose times aren't counted here. That calculation began from its own structure, in space group C2, which may have been a measured one."]}, "run_times": {"this_property": ["HSE06 single point with band energies (24 atoms, 32 k-points, bands at 3 k-points, spin-polarised): 4.6 min on 16 vCPUs (Intel Xeon).", "PBEsol+U single point (24 atoms, 12 k-points, spin-polarised): 9 s on 4 vCPUs (Intel Xeon).", "PBEsol+U single point (24 atoms, 12 k-points, spin-polarised): 4 s on 16 vCPUs (Intel Xeon).", "PBEsol+U search for the lowest filling of the orbitals (24 atoms, 12 k-points, spin-polarised, light settings): 10 s on 4 vCPUs (Intel Xeon).", "HSE06 single point with band energies (24 atoms, 32 k-points, bands at 3 k-points, spin-polarised): 4.8 min on 16 vCPUs (Intel Xeon).", "Together these used 2.5 vCPU-hours."]}}